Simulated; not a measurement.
{"formula": "CuSbSe2", "space_group": "Pnma", "property": "surface energy and band edges", "of": {"face": "(0 0 1)", "termination": "CuSe, with Se at 1.15 Å beneath it as cut"}, "method": {"name": "r²SCAN+rVV10 on a slab, with HSE06 for the band edges that are marked so", "program": "dft", "known_error": "In our tests on ten faces, ionisation energies were on average 0.4 eV off in HSE06 and 0.8 in r²SCAN, and up to 1.1 and 1.7 too low (MgO), and seven faces' affinities 0.3 and 0.4 eV off on average, and up to 0.9 and 1.2; the surface energy is untested."}, "notes": ["Layers, chains or molecules can stay where the learned potential left them, with forces under the limit, so the outer atoms' moves are unsure.", "The cut breaks 7.9 Cu–Se (2.40 Å) bonds per nm², for the two new faces together.", "The slab is bare and stoichiometric. A learned potential (PET-OMat) chose its cut and starting positions, from which r²SCAN+rVV10 relaxed it, with its middle held. A reconstruction may have been missed.", "The values leave out spin–orbit coupling.", "The remaining notes are on the crystal's structure and ground state.", "r²SCAN+rVV10 puts Cu's and Ag's filled d levels too high, so such a compound's gap is typically 0.6 to 1.1 eV too narrow, and can close."], "values": {"surface_energy_J_per_m2": 0.31, "ionisation_energy_eV": 5.48, "electron_affinity_eV": 4.77, "ionisation_energy_hse06_eV": 5.9, "electron_affinity_hse06_eV": 4.69, "gap_at_face_eV": 0.71, "tensile_surface_stress_averaged_over_directions_N_per_m": -0.9, "outer_atoms_move_out_from_slab_middle_A": {"Cu": -0.93, "Se": 0.07}}, "measured": ["Measured on CuSbSe2 (Pnma): electron affinity 3.84 eV (hydrazine solution-processed film, from valence band edge plus gap).", "Measured on CuSbSe2 (Pnma): ionisation energy 4.88 eV (hydrazine solution-processed film)."], "structure": {"cell": {"a": 6.347, "b": 3.969, "c": 14.923}, "sites": [["Cu", "4c", 0.2462, 0.25, 0.1716], ["Sb", "4c", 0.2749, 0.25, 0.9404], ["Se", "4c", 0.1213, 0.25, 0.3236], ["Se", "4c", 0.3756, 0.25, 0.5972]], "relaxed_in": "r²SCAN+rVV10", "starting_structure": "a calculated one from the Materials Project", "slab": {"atoms": 32, "thickness_A": 29.8, "surface_cell": {"a": 3.97, "b": 6.35, "gamma": 90.0}}}, "ground_state": {"method": "r²SCAN+rVV10", "program": "dft", "energy_above_hull_meV_per_atom": 0, "magnetic_order": "none"}, "notes_on_the_results": {"notes": ["Relaxing forms new Cu–Sb bonds of 2.57 Å.", "Another cut of this face gives 0.38 J/m²."]}, "run_times": {"this_property": ["The learned potential PET-OMat, first guess at the structure, which DFT may not use (16 atoms): 12 s on 4 vCPUs (AMD EPYC).", "The learned potential PET-OMat, screening and relaxations of candidate slabs, 3 runs (at most 128 atoms): from 1.7 min (1 face) to 4.5 min (14 faces) on 16 vCPUs, summing to 8.1 min.", "r²SCAN+rVV10 relaxation in a fixed cell, 2 runs (16 atoms, 24 k-points, cell with vacuum): 39 s (5 steps) and 56 s (7 steps) on 4 vCPUs (Intel Xeon 6975P-C).", "r²SCAN+rVV10 relaxation in a fixed cell, 6 runs (cell with vacuum): from 24 s (32 atoms, 24 k-points, 4 steps) to 4.4 min (80 atoms, 12 k-points, 6 steps) on 16 vCPUs, summing to 9.8 min.", "r²SCAN+rVV10 single point, 6 runs (16 atoms): from 20 s (15 k-points, cell with vacuum) to 46 s (40 k-points, cell with vacuum) on 4 vCPUs (Intel Xeon), summing to 3.1 min.", "r²SCAN+rVV10 single point, 9 runs: from 11 s (32 atoms, 10 k-points, cell with vacuum) to 2.1 min (80 atoms, 16 k-points, cell with vacuum) on 16 vCPUs, summing to 6.7 min.", "r²SCAN+rVV10 single point with band energies, 4 runs (cell with vacuum): from 61 s (32 atoms, 40 k-points, bands at 26 k-points) to 6.2 min (80 atoms, 16 k-points, bands at 15 k-points) on 16 vCPUs (Intel Xeon), summing to 11 min.", "r²SCAN+rVV10 single point with band energies (16 atoms, 64 k-points, bands at 1 k-point): 29 s on 4 vCPUs (Intel Xeon).", "HSE06 single point with band energies (16 atoms, 64 k-points, bands at 3 k-points): 58 s on 32 vCPUs (AMD EPYC).", "HSE06 single point, 4 runs (cell with vacuum): from 39 s (16 atoms, 15 k-points) to 2.8 min (48 atoms, 5 k-points) on 16 vCPUs, summing to 7.0 min.", "Together these used 12 vCPU-hours.", "These runs were for 4 cuts of its faces together."]}}